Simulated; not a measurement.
{"formula": "K2Hg3Ta2S8", "space_group": "C2", "property": "relaxed structure and formation energy", "method": {"name": "r²SCAN+rVV10", "program": "dft"}, "notes": ["The values with spin–orbit coupling rest on a further run, with no atom moved. All the others leave it out.", "The hull is built from a list of measured and predicted phases of these elements, in the same method. Most of those were relaxed by a learned potential and then loosely by DFT, which in a few left the potential's cell as it was.", "In our tests the cohesive energies of 22 transition metals missed by 0.4 eV per atom on average, and a compound carries its elements' errors in proportion.", "A label such as Hg1 counts that element's sites, in the structure's order.", "Our list of phases has no other structure of this formula, so none was compared.", "The gap in r²SCAN+rVV10 is typically 20 to 30% too narrow, by our tests."], "caution": "Some of these results are doubtful; see the notes after them.", "structure": {"cell": {"a": 10.066, "b": 8.163, "c": 10.116, "beta": 105.17}, "sites": [["K", "4c", 0.2178, 0, 0.7313], ["Hg", "2a", 0, 0.3406, 0], ["Hg", "2a", 0, 0.6667, 0], ["Hg", "2b", 0, 0.5499, 0.5], ["Ta", "4c", 0.2443, 0.996, 0.2529], ["S", "4c", 0.0602, 0.8284, 0.2301], ["S", "4c", 0.0582, 0.347, 0.7188], ["S", "4c", 0.2176, 0.1453, 0.0583], ["S", "4c", 0.2381, 0.6662, 0.5604]], "relaxed_in": "r²SCAN+rVV10", "before_relaxation": {"source": "a calculated one from the Open Quantum Materials Database", "space_group": "C2", "cell": {"a": 10.181, "b": 8.27, "c": 10.461, "beta": 103.15}, "sites": [["K", "4c", 0.2247, 0, 0.7389], ["Hg", "2a", 0, 0.3291, 0], ["Hg", "2a", 0, 0.66, 0], ["Hg", "2b", 0, 0.6213, 0.5], ["Ta", "4c", 0.2456, 0.9935, 0.2526], ["S", "4c", 0.0617, 0.8303, 0.2287], ["S", "4c", 0.0652, 0.3461, 0.7299], ["S", "4c", 0.2252, 0.1511, 0.069], ["S", "4c", 0.2405, 0.6582, 0.5595]]}}, "values": {"formation_energy_eV_per_atom": -0.876, "energy_above_hull_meV_per_atom": 72, "cohesive_energy_eV_per_atom": 3.9, "band_gap_eV": 1.65, "gap_is_direct": false, "least_direct_gap_eV": 1.72, "density_g_per_cm3": 5.37, "volume_Å3_per_atom": 26.74, "magnetic_order": "none", "formation_energy_with_spin_orbit_eV_per_atom": -0.877, "band_gap_with_spin_orbit_eV": 1.61, "least_direct_gap_with_spin_orbit_eV": 1.72, "dimensions_of_bonding": 3, "is_polar": true, "nearest_neighbours_Å": {"Ta–S": 2.27, "Hg–S": 2.5, "K–S": 3.24}, "neighbours": {"K": "8 S at 3.24 to 3.68 Å and 2 Hg at 3.62 and 3.64 Å", "Hg1 and Hg2": "4 S (2 at 2.61 to 2.65 and 2 at 3.05 to 3.06 Å) and 1 Hg at 2.66 Å [HgS₄, with angles of 82 to 178°]", "Hg3": "4 S (2 at 2.50 and 2 at 2.70 Å) and 2 Ta at 3.11 Å [HgS₄, with angles of 93, 104, 115 and 135°]", "Ta": "4 S (2 at 2.27, 1 at 2.28 and 1 at 2.31 Å) and 1 Hg at 3.11 Å [TaS₄ tetrahedron]", "S1 and S4": "1 Ta at 2.27 to 2.31 Å, 1 Hg at 2.50 to 2.61 Å (Ta–S–Hg 81 to 113°) and 2 K at 3.24 to 3.45 Å", "S2": "1 Ta at 2.28 Å, 2 Hg at 2.70 and 3.05 Å and 2 K at 3.24 and 3.68 Å", "S3": "1 Ta at 2.27 Å, 2 Hg at 2.65 and 3.06 Å and 2 K at 3.51 and 3.55 Å"}, "lowest_mixture_of_other_formulas": [{"formula": "HgS", "space_group": "P3_221", "share_of_atoms": 0.4, "formation_energy_eV_per_atom": -0.242, "structure_is_from": "the Materials Project"}, {"formula": "KTa3S6", "space_group": "R32", "share_of_atoms": 0.333, "formation_energy_eV_per_atom": -1.372, "structure_is_from": "our own calculations"}, {"formula": "K3TaS4", "space_group": "Pnma", "share_of_atoms": 0.267, "formation_energy_eV_per_atom": -1.481, "structure_is_from": "the Materials Project"}], "energy_above_that_mixture_meV_per_atom": 72}, "notes_on_the_results": {"notes": ["DFT reaches this structure both by itself and after a learned potential has taken the relaxation's first steps. No distortion of lower symmetry was looked for, except any that an order of spins or orbitals brings, so the crystal may be unstable against one.", "The crystal's relaxation moved far from the starting structure.", "Through its 4 S, Hg1 shares corners with 4 Hg (Hg–S–Hg 133 to 136°) and 4 Ta. Through its 4 S, Hg2 shares corners with 2 Hg (Hg–S–Hg 133°) and 4 Ta. Through its 4 S, Hg3 shares edges with 2 Ta, and corners with 2 Hg (Hg–S–Hg 136°). Through its 4 S, Ta shares an edge with 1 Hg, and corners with 4 Hg. That count leaves out K.", "The formation energy is relative to bcc K, solid Hg, bcc Ta and orthorhombic S₈.", "No moments survive from a start with parallel spins.", "The band gap is indirect, from the zone-boundary point k = (1, 0, −0.5) to a point near k = (0.02, 0.63, −0.01). The least direct gap lies at the zone-boundary point k = (0.5, 0.5, −0.5). Here k is in the reciprocal axes of the conventional cell."], "on_the_method": {"known_error": "On compounds with a large volume per atom in our tests, it missed measured formation enthalpies by 0.06 eV per atom and volumes by 1.7% on average. Its competing phases and elements may have used any of our builds. Put on one zero, their energies agreed within 0.13 meV per atom in nine of ten, but about one magnetic run in fifty ended in another state."}}, "run_times": {"relaxation_and_ground_state": ["The learned potential PET-MAD, first guess at the structure, which DFT may not use (15 atoms): 12 s on 4 vCPUs (Intel Xeon).", "r²SCAN+rVV10 single point, 3 runs (15 atoms): from 12 s to 15 s (both of those: 30 k-points, spin-polarised) on 16 vCPUs (Intel Xeon), summing to 41 s.", "r²SCAN+rVV10 single point (15 atoms, 16 k-points): 19 s on 4 vCPUs (Intel Xeon).", "r²SCAN+rVV10 relaxation, 2 runs (15 atoms): 13 s (16 k-points, 11 steps) and 25 s (30 k-points, 7 steps) on 16 vCPUs.", "r²SCAN+rVV10 single point with band energies, 3 runs (15 atoms, 30 k-points): from 6 s (bands at 15 k-points) to 22 s (bands at 44 k-points) on 16 vCPUs, summing to 43 s.", "r²SCAN+rVV10+SOC single point with band energies (15 atoms, 16 k-points, bands at 12 k-points): 19 s on 16 vCPUs (Intel Xeon).", "Together these used 40 vCPU-minutes."]}}